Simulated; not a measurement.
{"formula": "TlSrSeI", "space_group": "R3m", "property": "relaxed structure and formation energy", "method": {"name": "r²SCAN+rVV10", "program": "our DFT code", "known_error": "On layered crystals in our tests, it missed measured formation enthalpies by 0.08 eV per atom and volumes by 1.9% on average. Its competing phases and elements may have used any of our builds. Put on one zero, their energies agreed within 0.13 meV per atom in nine of ten, but about one magnetic run in fifty ended in another state."}, "notes": ["A learned potential took the relaxation's first steps, and DFT finished it. No distortion of lower symmetry was looked for, except any that an order of spins or orbitals brings, so the crystal may be unstable against one.", "The values with spin–orbit coupling rest on a further run, with no atom moved. All the others leave it out. In our tests on six compounds, our DFT code and VASP differed by 0.01 eV per atom on average in the coupling's effect on the formation energy.", "The hull is built from a list of measured and predicted phases of these elements, in the same method. Most of those were relaxed by a learned potential and then loosely by DFT, which in a few left the potential's cell as it was.", "Without spin–orbit coupling, which lowers free atoms of Tl, Pb, Bi and Po, the cohesive energy is too high.", "Our list of phases has no other structure of this formula, so none was compared.", "Without spin–orbit coupling, the gap in r²SCAN+rVV10 of a halide of Tl or Pb is typically about 10% too narrow.", "With spin–orbit coupling a gap in r²SCAN+rVV10 is usually too narrow, so it needn't be nearer the real one than the gap without."], "structure": {"cell": {"a": 4.498, "c": 24.977}, "sites": [["Tl", "3a", 0, 0, 0], ["Sr", "3a", 0, 0, 0.1963], ["Se", "3a", 0, 0, 0.5935], ["I", "3a", 0, 0, 0.7792]], "relaxed_in": "r²SCAN+rVV10", "before_relaxation": {"source": "a calculated one from the Alexandria database", "space_group": "R3m", "cell": {"a": 4.577, "c": 25.522}, "sites": [["Tl", "3a", 0, 0, 0], ["Sr", "3a", 0, 0, 0.199], ["Se", "3a", 0, 0, 0.595], ["I", "3a", 0, 0, 0.7841]]}}, "values": {"formation_energy_eV_per_atom": -1.49, "energy_above_hull_meV_per_atom": 66, "cohesive_energy_eV_per_atom": 3.6, "band_gap_eV": 2.74, "gap_is_direct": false, "least_direct_gap_eV": 2.85, "density_g_per_cm3": 5.67, "volume_Å3_per_atom": 36.47, "magnetic_order": "none", "formation_energy_with_spin_orbit_eV_per_atom": -1.449, "band_gap_with_spin_orbit_eV": 2.51, "least_direct_gap_with_spin_orbit_eV": 2.61, "dimensions_of_bonding": 2, "is_polar": true, "nearest_neighbours_Å": {"Sr–Se": 3.05, "Tl–Se": 3.18, "Sr–I": 3.33}, "neighbours": {"Tl": "3 Se at 3.18 Å [TlSe₃ trigonal pyramid]", "Sr": "3 Se at 3.05 Å and 3 I at 3.33 Å [SrSe₃I₃ octahedron, angles 85 to 95°]", "Se": "3 Sr at 3.05 Å and 3 Tl at 3.18 Å", "I": "3 Sr at 3.33 Å"}, "lowest_mixture_of_other_formulas": [{"formula": "TlI", "space_group": "Cmcm", "share_of_atoms": 0.5, "formation_energy_eV_per_atom": -0.724, "structure_is_from": "the Materials Project"}, {"formula": "SrSe", "space_group": "Fm-3m", "share_of_atoms": 0.5, "formation_energy_eV_per_atom": -2.388, "structure_is_from": "the Materials Project"}], "energy_above_that_mixture_meV_per_atom": 66}, "notes_on_the_results": {"notes": ["Through its 3 Se, Tl shares edges with 3 Sr, and corners with 6 Tl (Tl–Se–Tl 90°) and 3 Sr. Through its 3 Se and 3 I, Sr shares edges with 3 Tl and 6 Sr, and corners with 3 Tl.", "The strongest bonds, judged by their lengths, form layers, and the shortest contact between those is Tl–I at 3.83 Å.", "The formation energy is relative to hcp Tl, fcc Sr (ferromagnetic in r²SCAN+rVV10, unlike the real metal; the moments lower that metal by about 8 meV per Sr atom), trigonal Se and solid I₂.", "No moments survive from a start with parallel spins.", "The band gap is indirect, from the zone-boundary point k = (0, 0, 1.5) to the zone-boundary point k = (0.5, 0, 0.5). The least direct gap lies at the zone-boundary point k = (0, 0, 1.5). Here k is in the reciprocal axes of the conventional cell."]}, "run_times": {"relaxation_and_ground_state": ["The learned potential PET-MAD, first guess at the structure, which DFT may not use (4 atoms): 14 s on 4 vCPUs (Intel Xeon).", "Our DFT code, r²SCAN+rVV10 single point, 2 runs (4 atoms): 4 s (49 k-points) and 7 s (64 k-points, spin-polarised) on 4 vCPUs (Intel Xeon).", "Our DFT code, r²SCAN+rVV10 relaxation, 2 runs (4 atoms): 9 s (338 k-points, 3 steps) and 11 s (64 k-points, 7 steps) on 4 vCPUs.", "Our DFT code, r²SCAN+rVV10 single point with band energies, 2 runs (4 atoms, 64 k-points): 5 s (bands at 8 k-points) and 7 s (bands at 51 k-points) on 4 vCPUs (Intel Xeon).", "Our DFT code, r²SCAN+rVV10+SOC single point with band energies (4 atoms, 49 k-points, bands at 9 k-points): 8 s on 4 vCPUs (Intel Xeon).", "Our DFT code, r²SCAN+rVV10+SOC single point with band energies (4 atoms, 49 k-points, with a search for the band edges over many further k-points): 5 s on 16 vCPUs (Intel Xeon).", "Together these used 5.7 vCPU-minutes."]}}